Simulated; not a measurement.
{"formula": "KReH2Cl8", "space_group": "P-1", "property": "refractive index and optical absorption", "method": {"name": "r²SCAN+rVV10 by independent particles, moved to HSE06's gap, without excitons, local fields, phonons or spin–orbit coupling", "program": "dft", "known_error": "We have no test on magnets, and in our tests on 54 other crystals with direct gaps over 1.2 eV, it missed the refractive index measured below the gap by 3% on average."}, "notes": ["Spin–orbit coupling, which is left out, may change the gap and this spectrum.", "The onsets share the error of HSE06's gap. In our one test on a magnet of a 4d or 5d metal HSE06's gap was about 2 eV wider than the measured one, and in 44 magnetic insulators of 3d metals it missed by 0.7 eV on average.", "The remaining notes are on the crystal's structure and ground state.", "Without a U, the gap in r²SCAN+rVV10 of a compound with moments on an open d shell can be several times too narrow.", "The magnetic orders were compared without spin–orbit coupling, which is strong on Re, and can change which is lowest.", "r²SCAN+rVV10 can choose the wrong magnetic order, or give one to a crystal that really has none."], "caution": "Some of these results are doubtful; see the notes after them.", "values": {"refractive_index_at_long_wavelengths": 2.23, "electronic_permittivity": 4.98, "refractive_index_at_589_nm": 1.97, "refractive_index_at_589_nm_by_polarisation": {"at 12° from a": 1.5, "at 14° from b": 2.1, "at 13° from c": 2.23}, "birefringence_at_long_wavelengths": 0.75, "birefringence_at_589_nm": 0.726, "abbe_number": null, "onset_of_direct_absorption_at_1_per_μm_eV": 1.26, "onset_above_band_gap_eV": 0.01, "onset_of_direct_absorption_at_10_per_μm_eV": 1.27, "direct_absorption_at_589_nm_per_μm": 0.34, "efficiency_of_an_ideal_solar_cell_0.5_μm_thick_by_direct_absorption_percent": 19.7}, "structure": {"cell": {"a": 5.95, "b": 6.304, "c": 7.741, "alpha": 72.89, "beta": 80.59, "gamma": 82.08}, "sites": [["K", "1a", 0, 0, 0], ["Re", "1g", 0, 0.5, 0.5], ["H", "2i", 0.3861, 0.1699, 0.2823], ["Cl", "2i", 0.3221, 0.6581, 0.3385], ["Cl", "2i", 0.2057, 0.1444, 0.5566], ["Cl", "2i", 0.0999, 0.5384, 0.7643], ["Cl", "2i", 0.4508, 0.2125, 0.1069]], "relaxed_in": "r²SCAN+rVV10", "starting_structure": "a calculated one from the Alexandria database"}, "ground_state": {"method": "r²SCAN+rVV10", "program": "dft", "energy_above_hull_meV_per_atom": 10, "magnetic_order": "antiferromagnetic", "kind_of_order_is_decided_in_this_method": false}, "notes_on_the_results": {"notes": ["Every transition is moved up by 1.00 eV, which makes the least direct gap 1.26 eV, as in HSE06. That is also its band gap, to within 0.02 eV.", "The transition across r²SCAN+rVV10's least direct gap is weak: its Kane energy 2|p|²/m is 0.08 eV, as a mean over polarisations. No transition at that point up to 3.0 eV higher has a mean Kane energy of 1 eV. But absorption is strong just above that gap, so the transition across the least direct gap doesn't describe the edge.", "Some polarisation reaches 1 per μm at 1.26 eV, but from 1.81 to 2.11 eV none does, and only at 2.53 eV do they all. The first polarisation lies at 3° from a and the last at 54° from a, 55° apart. In between, the strongest absorption falls back to 0.00 per μm, at 1.82 eV.", "Up to 8 eV, the mean ε₂, smoothed by 0.1 eV, has peaks of 7.8 at 1.4 eV, 2.9 at 4.4 eV and 2.6 at 6.7 eV.", "Light of 589 nm lies above the direct gap, so the index there is the real part of a complex one, which we haven't tested and which can change fast with the wavelength. The mean index rises by 0.3977 from 656 to 486 nm, for an Abbe number of 2.5, which doesn't count, since the crystal absorbs at or near those wavelengths.", "Sunlight (AM1.5G) offers 37.4 mA/cm² above the band gap of 1.25 eV, of which a film 500 nm thick on a mirror, with no reflection at its front, absorbs 22.6. With only the radiative loss of a perfect absorber with that gap, a film's efficiency would be 19.7%. That is as uncertain as the absorption near the edge.", "The shift exceeds the gap that it corrects, so the strength of the absorption near the edge is uncertain. Where that absorption is strong, the index is uncertain too, even at long wavelengths. In a magnet one shift for all transitions is crude, and those within an ion's own shell, which colour many such crystals, are missing. If p, d or f levels of Re form a band edge, spin–orbit coupling mixes them, which can brighten a weak or forbidden transition, though not one that parity forbids, and can shrink the spread between polarisations.", "A weaker band lies below the main absorption, and the onset at 1 per μm may be either's.", "The remaining notes are on the crystal's structure and ground state.", "The crystal's relaxation moved far from the starting structure.", "The crystal's strongest bonds, judged by their lengths, formed chains before its relaxation, and now form a three-dimensional network.", "The magnetic order is undecided, since the lowest states are too close to rank with confidence.", "The gap depends on the order: in r²SCAN+rVV10 and on the same k-points, another state, with a net moment of 2.0 μB per formula unit, has a gap that is 0.13 eV narrower."]}, "run_times": {"this_property": ["HSE06 single point with band energies (24 atoms, 18 k-points, bands at 9 k-points, spin-polarised): 77 s on 32 vCPUs (Intel Xeon).", "r²SCAN+rVV10 single point with independent-particle optics (24 atoms, 84 k-points, 194 bands, k·p interpolation between the k-points, spin-polarised): 2.9 min on 16 vCPUs (Intel Xeon).", "r²SCAN+rVV10 single point with independent-particle optics (24 atoms, 84 k-points, 1 k-point for the optics, 40 empty bands, spin-polarised): 1.7 min on 16 vCPUs (Intel Xeon).", "Together these used 1.9 vCPU-hours."]}}